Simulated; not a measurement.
{"formula": "Pu2SeF4", "space_group": "R-3m", "property": "electric field gradients and quadrupole couplings", "method": {"name": "r²SCAN+U (U = 1 eV on Pu)", "program": "dft", "known_error": "In our tests on 74 crystals, none a known magnet or with a U, 83 quadrupole couplings lay typically 10% from the measured ones, but small ones can be far off, and in four salts with nearly degenerate d orbitals Fe's Mössbauer splittings were mostly 1.6 to 3 times too large."}, "notes": ["The gradients are for atoms at rest. Vzz is the tensor's principal value of largest size. A site's number counts its element's sites in the structure's order.", "Spin–orbit coupling is left out, which can move the gradients at and beside Pu. In our tests it moved some heavy elements' by next to nothing, and Bi's in Bi₂Se₃ by over half.", "The gradients are those of the magnetic state, whose order, uneven filling of the orbitals or slight distortion can give a site a gradient or an asymmetry that the structure's symmetry forbids. Where it makes a site's atoms differ, the largest is given.", "The remaining notes are on the crystal's structure and ground state.", "With spin–orbit coupling a gap in r²SCAN+U is usually too narrow, so it needn't be nearer the real one than the gap without.", "r²SCAN+U can choose the wrong magnetic order, or give one to a crystal that really has none."], "caution": "The crystal's structure or ground state is in some doubt; see the notes after the results.", "structure": {"cell": {"a": 4.124, "c": 22.785}, "sites": [["Pu", "6c", 0, 0, 0.2432], ["Se", "3a", 0, 0, 0], ["F", "6c", 0, 0, 0.1392], ["F", "6c", 0, 0, 0.4324]], "relaxed_in": "r²SCAN+U (U = 1 eV on Pu)", "starting_structure": "a calculated one from the Alexandria database"}, "values": {"sites": {"Pu": {"Vzz_1e21_V_per_m2": null}, "Se": {"Vzz_1e21_V_per_m2": 0.37, "asymmetry": 0.0}, "F1": {"Vzz_1e21_V_per_m2": 2.35, "asymmetry": 0.0, "Vzz_axis": "along c (towards a neighbouring Pu)"}, "F2": {"Vzz_1e21_V_per_m2": -4.02, "asymmetry": 0.0, "Vzz_axis": "along c"}}}, "ground_state": {"method": "r²SCAN+U", "program": "dft", "energy_above_hull_meV_per_atom": 0, "magnetic_order": "antiferromagnetic"}, "notes_on_the_results": {"notes": ["In 10²¹ V/m², Vzz comes out as +5.98 (asymmetry 0.00) at Pu. That isn't given as a value, since the f shell may be partly filled, and this calculation can't be relied on for which of its orbitals are filled.", "By Löwdin's projections, F1's p orbital along the axis of Vzz holds 1.83 electrons, and the two across it 1.87 each on average; F2's p orbital along the axis of Vzz holds 1.89 electrons, and the two across it 1.83 each on average. These counts move charge from anions to cations, so they compare only between sites with like neighbours, and to about 0.03 electron. In our tests an imbalance of under 0.2 electron followed the gradient poorly.", "The remaining notes are on the crystal's structure and ground state.", "The ground state's moments on plutonium are the spins alone, without the orbital moments that spin–orbit coupling brings. The real moments on plutonium, and their order, may be quite different, or they may vanish.", "The electrons with a U may settle in several states, and this is the lowest that a search found in this cell."]}, "run_times": {"this_property": ["r²SCAN+U single point with electric field gradients (14 atoms, 196 k-points, spin-polarised): 97 s on 4 vCPUs (Intel Xeon).", "r²SCAN+U single point (14 atoms, 196 k-points, spin-polarised): 98 s on 4 vCPUs (Intel Xeon).", "Together these used 13 vCPU-minutes."]}}